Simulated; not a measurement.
{"formula": "Tl2TeS8", "space_group": "P-1", "property": "band gap", "method": {"name": "HSE06, without phonons or spin–orbit coupling, but for the values that name the coupling", "program": "dft", "known_error": "In our tests on 150 semiconductors to which it gave 1 to 4 eV, HSE06 missed the measured gap by 0.3 eV on average, and was up to about 1 eV too narrow in ionic ones."}, "notes": ["HSE06's band edges were sought on its k-mesh, at points where the ground state's bands lie at or near their edges, and where its own levels pointed to a narrower gap. So a place that symmetry doesn't fix is usually taken from those bands, and is only rough.", "The change that spin–orbit coupling makes to the gap is from HSE06 made self-consistent with it.", "Coordinates of k are in the reciprocal axes of the conventional cell."], "caution": "The crystal's structure or ground state is in some doubt; see the notes after the results.", "structure": {"cell": {"a": 6.235, "b": 5.963, "c": 9.079, "alpha": 86.11, "beta": 105.93, "gamma": 106.52}, "sites": [["Tl", "2i", 0.4066, 0.063, 0.6757], ["Te", "1a", 0, 0, 0], ["S", "2i", 0.0994, 0.0536, 0.3027], ["S", "2i", 0.1897, 0.4187, 0.3089], ["S", "2i", 0.1841, 0.5101, 0.5163], ["S", "2i", 0.4597, 0.1557, 0.0125]], "relaxed_in": "r²SCAN+rVV10", "starting_structure": "a calculated one from the Alexandria database"}, "values": {"band_gap_eV": 1.92, "gap_type": "indirect", "valence_top_at": "zone-boundary point k = (0, 0.5, −0.5)", "conduction_bottom_at": "near k = (−0.15, 0.45, 0.23)", "least_direct_gap_eV": 1.98, "least_direct_gap_at": "near k = (−0.05, 0.41, 0.25)", "band_gap_with_spin_orbit_eV": 1.89, "least_direct_gap_with_spin_orbit_eV": 1.96}, "ground_state": {"method": "r²SCAN+rVV10", "program": "dft", "energy_above_hull_meV_per_atom": 86, "band_gap_eV": 1.34, "band_gap_with_spin_orbit_eV": 1.3, "magnetic_order": "none"}, "notes_on_the_results": {"notes": ["At their nearest, the two edges' k-points lie 0.30 Å⁻¹ apart.", "The remaining notes are on the crystal's structure and ground state.", "The crystal's strongest bonds, judged by their lengths, formed layers before its relaxation, and now form a three-dimensional network."]}, "run_times": {"this_property": ["HSE06 single point with band energies (11 atoms, 60 k-points, bands at 12 k-points): 23 s on 32 vCPUs (Intel Xeon).", "HSE06 single point with band energies (11 atoms, 18 k-points, bands at 4 k-points): 26 s on 16 vCPUs (Intel Xeon).", "HSE06+SOC single point with band energies (11 atoms, 18 k-points, bands at 4 k-points): 95 s on 16 vCPUs (Intel Xeon).", "Together these used 45 vCPU-minutes."]}}